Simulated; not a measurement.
{"step": "Mo(CO)6* → Mo(CO)5* + CO*", "covered_by": "H*, 8 in the cell, or 4.8 a nm²", "face": "tetragonal MoSi₂(112)", "about": "Part of a network of reactions for the thermal atomic layer deposition of MoSi2 on itself. The slab was cut from the crystal at rev-vdW-DF2's lattice (a = 3.215, c = 7.867 Å), and is 8.3 Å thick, with its lowest 57% of atoms held and Si outermost. In rev-vdW-DF2 it had the lowest surface energy of 19 endings of 9 low-index faces that aren't polar, each in its smallest cell, at chemical potentials midway between those of the film's equilibria with its two neighbouring solids. In rev-vdW-DF2's tests of this slab with Cl, CO and an adatom, a finer k-mesh than the energies' moved an energy of adsorption by up to 0.02 eV (1.8%), a wider cell (where the site was the same) by 0.03 eV (2.3%), and more held layers by 0.09 eV (7.4%), where the percentages are of those energies' mean size. Its outer atoms shift off their symmetric places, in patterns that lie within 0.02 eV a cell of one another. The film is taken to be this form of the crystal, though it may grow in another, or be amorphous.", "method": "Plane-wave PAW DFT in our DFT code. rev-vdW-DF2 made the structures and vibrations, from starts that learned potentials proposed, and r²SCAN+rVV10, optB88-vdW and RPBE are single points on those structures. optB88-vdW is close kin to rev-vdW-DF2, so their agreement shows little. RPBE has no dispersion, so it binds large fragments too weakly, to the slab and to each other. A star marks what is adsorbed. Energies are electronic, with no zero-point energy unless they say so. PET-MAD ran with D3 dispersion. The slab is Mo32Si80, with its lowest 64 atoms held, in a cell of 1.65 nm² by 27.5 Å, with a dipole correction. Its k-mesh is 2×2 shifted for structures and 2×2 shifted for energies, which are extrapolated from a Gaussian smearing of 0.2 eV. Each energy had a search for lower electronic states. rev-vdW-DF2's also tested for a magnet, and the other methods have spin only where it found one. In a bond or a structure the slab's atoms are marked (s) and the layer's (l), and z is from the slab's highest atom under the layer alone. Atoms count as bonded within 1.22 times the sum of their covalent radii plus 0.1 Å, and hollows of different stacking aren't told apart. Wavenumbers are with the slab held still, so by the reduced mass the stretch of a bond to one of its atoms is too low, by up to about half where that atom is much the lighter. The layer is held still too, so the stretch of a heavy atom's bond to one of its light atoms can be several times too low. The layer's copies are spectators, and whatever the equation names is added to them. Every structure has that same count, which stay whole on the slab but are arranged anew, and its energy is taken against the layer alone, as its own search arranged it, which needn't be the lowest way. What is added can squeeze the spectators into the rest of a small cell, which can cost more than on a wide face at this coverage. Only a metal atom that is added, bare or in a complex, may bond to spectators, and not if one of its ligands is their like. Any other bond to one counts as another species, and so as another step. Whether such a layer would form, or last at a process's temperature, isn't tested here. Each reactant and product is at its lowest found, in a cell of its own with the whole layer. But Mo(CO)6* was sought by landing the free molecule, so a lower form may lie behind a barrier. A path may pass through such a form, and the values still count from the given one.", "the_layer_alone_in_rev-vdW-DF2": {"copies_by_their_bonds": {"H to 1 Si": 7, "H to 1 Mo and 1 Si": 1}}, "search": "The learned potential PET-MAD began 18 scans and 40 guesses with the bonds half made, tried tops in 112 further arrangements of the spectators, and refined the lowest. DFT tried 4 of its lowest paths, and a lower one may exist. Moves between sites, of the spectators too, are taken to be faster than the step.", "known_errors": ["Against 15 barriers of small molecules on Ru, Rh, Ir and NiAl, derived from measurements (three are those of functionals that match molecular beams, one of them RPBE), the mean absolute error was 0.41 eV (46% of the mean size) in rev-vdW-DF2, 0.50 (55%) in r²SCAN+rVV10, 0.35 (39%) in optB88-vdW and 0.16 (18%) in RPBE. On average rev-vdW-DF2 put the 7 from the gas 0.56 eV (77%) too low, the 5 splittings on the surface 0.29 eV (31%) too low and the 3 recombinations 0.28 eV (22%) too high. In rev-vdW-DF2, 29 differences between them of over 0.2 eV (0.87 on average) were 58% off, and 86% had the right sign. So rev-vdW-DF2 missed our pass mark (0.2 eV and 25%, with differences under 50% off and 85% right in sign). RPBE met it. Trends between faces are barely tested. No measured case had a halogen, a precursor or a large ligand, or was on Mo or a silicide.", "In all 26 whole reactions that were checked against tabulated enthalpies (of metal halides, carbonyls and RuO₄), all four methods put the way from the gaseous precursor to the film too far uphill, by a mean 1.6 to 1.9 eV a molecule (47% to 57% of the mean size). Their spread doesn't show this error, and how it's shared among the steps is unknown.", "That check is of clean faces. Among spectators only two values were checked, water's binding among O on Ru and CO's barrier to burning among O on Rh (with 0.44 of a layer, against the measured 0.5), and the mean absolute error was 0.18 eV (20% of the mean size) in rev-vdW-DF2, 0.33 (37%) in r²SCAN+rVV10, 0.18 (21%) in optB88-vdW and 0.27 (30%) in RPBE. These are too few for a pass.", "A lower arrangement may exist. A fragment that is no step's reactant has seldom had such a start.", "Of 161 random states and tops on covered faces, a search twice as long from another seed found one lower by over 0.1 eV for 29 (18%), by 1.12 eV at most, and only a higher one for 25. It found one for 1 of the 2 that had none.", "In 14 random cases with no spin in the narrower cells, VASP's r²SCAN+rVV10 gave the saddles' heights over their two ends within 0.008 eV of this program's on average (1.0% of their mean size), and 0.04 eV at worst."], "outcome": "The top is a saddle that was converged on DFT's forces, with a negative curvature along its mode. DFT relaxations from its two sides gave the structures before and after it. Those could stop at 0.05 eV/Å, so either may be a shelf and no true minimum.", "top_above_the_reactants_eV": {"covered": {"rev-vdW-DF2": 0.65, "r²SCAN+rVV10": 0.75, "optB88-vdW": 0.73, "RPBE": 1.55, "range": "0.90 eV, 98% of their mean size (0.10 eV without RPBE)"}, "clean": {"rev-vdW-DF2": 0.68, "r²SCAN+rVV10": 0.76, "optB88-vdW": 0.71, "RPBE": 0.82}}, "top_above_the_free_molecule_eV": {"covered": {"rev-vdW-DF2": 0.2, "r²SCAN+rVV10": 0.23, "optB88-vdW": 0.11, "RPBE": 1.83, "range": "1.72 eV, 290% of their mean size (0.12 eV without RPBE)", "signs": "agree"}, "clean": {"rev-vdW-DF2": 0.14, "r²SCAN+rVV10": 0.14, "optB88-vdW": 0.07, "RPBE": 1.83}}, "rise_of_the_top_from_the_clean_face_eV": {"rev-vdW-DF2": 0.05, "r²SCAN+rVV10": 0.09, "optB88-vdW": 0.04, "RPBE": 0.0, "range": "0.09 eV, of values near zero (0.05 eV without RPBE)", "signs": "too near zero to tell"}, "rates": {"about": "By transition-state theory, at kT/h over the highest in free energy of the top and the two sides, with no tunnelling, diffusion or count of equivalent paths. Where two fragments meet, a constant is per site, and is to be multiplied by both coverages. The adsorbate's atoms vibrate harmonically on a rigid slab, with imaginary modes and those under 50 cm⁻¹ raised to that, which understates the entropy of what is loosely bound. They leave out the layer's own vibrations and the entropy of its arrangements. The products apart have no energy here, so no rise to them is counted.", "°C": [200, 300, 400], "forward": {"rev-vdW-DF2_zero_point_change_to_the_top_eV": -0.04, "rev-vdW-DF2_prefactor_over_the_top_at_300_°C_per_s": "8.2e+10", "log10_rate_constant_per_s": {"rev-vdW-DF2": [4.4, 5.5, 6.3], "r²SCAN+rVV10": [3.3, 4.6, 5.6], "optB88-vdW": [3.6, 4.8, 5.7], "RPBE": [-5.2, -2.4, -0.4], "range": [9.6, 7.9, 6.7], "range_without_RPBE": [1.1, 0.9, 0.7]}}, "from_the_gas": {"about": "Of an ideal gas that is trapped at every collision, and then either leaves or takes this step, on 15 sites a nm². It assumes a free way to where the path begins, which may be a ready hole in the layer, so the real chance may be orders of magnitude lower.", "collisions_per_site_and_s_at_10_Pa": [5000.0, 4500.0, 4200.0], "log10_chance_per_collision_if_the_way_in_is_free": {"rev-vdW-DF2": [-7.9, -7.4, -7.0], "r²SCAN+rVV10": [-8.2, -7.7, -7.3], "optB88-vdW": [-7.0, -6.7, -6.4], "RPBE": [-25.3, -21.8, -19.2], "range": [18.3, 15.1, 12.8], "range_without_RPBE": [1.2, 1.0, 0.9]}}}, "in_rev-vdW-DF2": {"apart": {"Mo(CO)6*": "it lies clear of the slab"}, "along_the_path": {"before": {"eV_against_the_top_on_the_structures_mesh": -0.16, "parting_Mo1–C12_Å": 2.38, "bonded": "Mo to 1 Si; C to 1 Mo and 1 Si; O to 1 Si"}, "top": {"eV_against_the_top_on_the_structures_mesh": 0.0, "parting_Mo1–C12_Å": 2.86, "bonded": "Mo to 1 Si; C to 1 Mo and 1 Si; O to 1 Si"}, "after": {"eV_against_the_top_on_the_structures_mesh": -0.75, "parting_Mo1–C12_Å": 3.79, "bonded": "Mo to 1 Si; C to 1 Mo"}}, "at_the_top": {"bonds_to_the_slab_Å": {"Mo1–Si(s)": [2.67], "C12–Mo(s)": [2.08], "C12–Si(s)": [2.09], "O13–Si(s)": [2.15]}, "own_bonds_Å": {"Mo1–C2": 2.06, "C2–O3": 1.15, "Mo1–C4": 2.04, "C4–O5": 1.16, "Mo1–C6": 2.0, "C6–O7": 1.15, "Mo1–C8": 2.08, "C8–O9": 1.15, "Mo1–C10": 2.03, "C10–O11": 1.16, "C12–O13": 1.25}, "bader_charge_e": -1.09, "bader_charges_e": {"Mo1": 1.28, "C2": 0.84, "O3": -1.12, "C4": 0.83, "O5": -1.13, "C6": 0.85, "O7": -1.1, "C8": 0.9, "O9": -1.1, "C10": 0.83, "O11": -1.13, "C12": 0.13, "O13": -1.18}, "work_function_eV": {"the_layer_alone": 4.91, "with_it": 5.22}, "wavenumbers_cm-1": "48i 23 37 50 59 67 72 74 82 85 89 102 111 191 216 257 332 357 367 372 388 394 409 415 429 444 462 483 496 516 568 573 591 1373 1938 1945 1970 1992 2046", "to_the_nearest_spectators_Å": ["O5–H(l) 2.92", "O3–H(l) 2.98", "C12–H(l) 3.04"], "structure_Å": "Mo1 0.00 0.00 2.75; C2 2.03 -0.32 2.81; O3 3.17 -0.48 2.80; C4 -2.01 0.21 2.48; O5 -3.15 0.27 2.31; C6 -0.11 0.68 4.63; O7 -0.16 1.12 5.70; C8 -0.37 -1.86 3.60; O9 -0.57 -2.83 4.18; C10 0.38 1.96 2.39; O11 0.61 3.09 2.30; C12 -0.31 -1.85 0.60; O13 0.15 -2.87 1.15; Si(s) 0.32 0.08 0.10; Mo(s) -1.26 -1.66 -1.23; Si(s) -0.38 -4.11 -0.53; H(l) -5.94 -0.10 1.51; H(l) 3.37 -3.14 1.49; H(l) -2.76 -3.43 1.48"}}, "notes": ["Mo(CO)6* is bound differently on the clean face (Mo to 1 Si; C to 2 Si; O to 1 Si), so the two faces' values are of unlike states.", "In RPBE the reactant lies above the free molecule at this structure, so barriers and rates from that state mean little there."], "doubts": ["The barrier to getting through the layer from the gas has no estimate here, and may be what limits this step.", "Some of these results are doubtful; see the notes after them."], "notes_on_the_results": {"doubts": ["In rev-vdW-DF2 1 of 4 starts of Mo(CO)6* on the clean face didn't stay as they were. The lowest of those became Mo(CO)5* + CO*, 0.20 eV below the given state, which may be short-lived."]}, "run_times": ["a search for a fragment's layers with the learned potential PET-MAD (151 atoms): 2,622 s on 16 vCPUs (AMD EPYC).", "anneals by molecular dynamics, and relaxations with a learned potential, and not DFT (120 atoms): 87 s on one shared H100.", "relaxations with a learned potential, and not DFT (120 atoms): 2 s on one shared H100.", "rev-vdW-DF2 relaxation of a slab in our DFT code, 4 runs (120 atoms): 91 to 172 s each on 16 vCPUs (AMD EPYC, Intel Xeon).", "rev-vdW-DF2 single point on a slab in our DFT code, with a search for lower electronic states, 4 runs (120 to 133 atoms): 25 to 566 s each on 16 vCPUs (AMD EPYC, Intel Xeon).", "a search for a fragment's poses with the learned potential PET-MAD (125 atoms): 2,367 s on 16 vCPUs (AMD EPYC).", "a search for a step's saddles with the learned potential PET-MAD, 2 runs (125 to 133 atoms): 2,183 to 2,620 s each on 16 vCPUs (AMD EPYC, Intel Xeon).", "a search for a fragment's poses among spectators with the learned potential PET-MAD (133 atoms): 1,581 s on 16 vCPUs (Intel Xeon).", "rev-vdW-DF2 search for a saddle and its ends in our DFT code, with the learned potential PET-MAD choosing the steps (133 atoms): 2,596 s on 16 vCPUs (Intel Xeon).", "r²SCAN+rVV10 single point on a slab in our DFT code, with a search for lower electronic states, 2 runs (120 to 133 atoms): 76 to 349 s each on 16 vCPUs (AMD EPYC, Intel Xeon).", "optB88-vdW single point on a slab in our DFT code, with a search for lower electronic states, 2 runs (120 to 133 atoms): 48 to 56 s each on 16 vCPUs (AMD EPYC, Intel Xeon).", "RPBE single point on a slab in our DFT code, with a search for lower electronic states, 2 runs (120 to 133 atoms): 36 to 77 s each on 16 vCPUs (AMD EPYC, Intel Xeon).", "rev-vdW-DF2 force constants of an adsorbate by finite differences in our DFT code, 3 runs (133 atoms): 594 to 979 s each on 16 vCPUs (AMD EPYC, Intel Xeon)."]}